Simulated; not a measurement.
{"film": "RuAl", "face": "RuAl(100)", "precursor": "Ru(acac)3", "co_reactants": ["Al(CH3)3", "H2"], "abbreviations": {"Hacac": "acetylacetone (enol), C5H8O2", "acac": "acetylacetonate, C5H7O2"}, "about": "A calculated cycle of thermal atomic layer deposition (ALD), in growth on one face of the film itself, so it says nothing of nucleation on another material. Its values are calculated, and use a measurement only where they say so. The precursor and the process may never have been tried, and volatility wasn't calculated. * marks an adsorbed species, (g) a gas and (s) a solid. Formulas show which atoms are joined, and no multiple bonds.", "caveat": "In rev-vdW-DF2's tests of this slab with Cl, CO and an adatom, a finer k-mesh than the energies' moved an energy of adsorption by up to 0.02 eV (0.9%), a wider cell (where the site was the same) by 0.02 eV (0.9%), and more held layers by 0.02 eV (1.2%), where the percentages are of those energies' mean size.", "series": ["Thermal ALD on RuAl(100) with Al(CH3)3 and then H2, in which the metal's precursor changes", "Thermal ALD on RuAl(100) from Ru(acac)3, in which the co-reactant changes", "Thermal ALD from Ru(acac)3 and Al(CH3)3 and then H2, in which the film or its face changes"], "conditions": "Ru(acac)3 at 10 Pa for 2 s, then Al(CH3)3 at 100 Pa for 10 s, then H2 at 100 Pa for 10 s, each followed by 5 s in vacuum. Single Al(CH3)3 units are in equilibrium with larger molecules, which are taken to land as such units with no barrier.", "method": {"slab": "The slab was cut from the crystal at rev-vdW-DF2's lattice (a = 2.993 Å), and is 8.8 Å thick, with its lowest 57% of atoms held and Al outermost. In rev-vdW-DF2 it had the lowest surface energy of 8 endings of 5 low-index faces that aren't polar, each in its smallest cell, at chemical potentials midway between those of the film's equilibria with its two neighbouring solids.", "dft": "Plane-wave PAW DFT in our DFT code. Each adsorbed fragment and each step was calculated alone on a slab about 11 to 14 Å wide. Learned potentials proposed poses and paths, and rev-vdW-DF2 gave the structures and the adsorbates' harmonic vibrations. r²SCAN+rVV10, optB88-vdW and RPBE are single points on those. optB88-vdW is close kin to rev-vdW-DF2, so their agreement shows little. RPBE has no dispersion, and can leave a molecule unbound on those structures, which acts as a false barrier to its landing, so its kinetics means little for bulky precursors.", "network": "The steps were listed by rule: the loss of each ligand, the scissions of small fragments, chosen transfers of H and of ligands, and the ways to volatile products. A step outside that list may be faster. A metal complex or silane that any of our cycles doses is taken only in the pose in which it lands, even where a step makes it on the face. Some have a form that is lower by 0.2 to about 2 eV, so such a step can be far too slow. A larger ligand breaks down only by the one or two routes that a rough search with the learned potential PET-MAD found easiest, and takes H in one order. That choice matters: for one Ru precursor, adding other cycles' carbon fragments cut the growth 7 to 600 times, and the precursor's own deposition thousands of times. The co-reactant by itself runs on all this cycle's steps, which depend on the precursor's ligands, so its own deposit, and whether growth counts as self-limited, can differ greatly between cycles on one face.", "rates": "Harmonic transition-state theory, on the adsorbates' own modes less a saddle's lowest, with those under 50 cm⁻¹ raised to that, and ideal gases with their full entropy. There's no tunnelling, and equivalent paths count once. Diffusion and a molecule's landing in its adsorbed state are assumed to have no barrier. An atom joins or leaves a solid, with no barrier, as a bare adatom. On a flat face a lone one usually lies well above the solid, so the last ligand may leave more easily at a real step or island. A metal atom can also do so with one of the face's O, as at a kink, and in a further run with one halogen. Either can give etching, which may or may not be real. Where DFT's layers of a compound film's own elements, or of Al or Zn, gather into islands, atoms also pass straight between those and the solids, which can speed etching as well as growth, though a step's values are a lone adatom's. Other atoms first have to leave theirs.", "simulation": "Our own mean-field rate equations, with 15 sites a nm² and nothing fitted to measurements, ran from the clean face for up to 100 cycles. Residues can go on building up for thousands, so even a growth that isn't marked as still changing may later fall, or stop. By-products never return, one with a metal, Si or B but no C or H leaves no faster than its vapour pressure in that functional allows (where it isn't also a reactant, and the calculated solids and 100 Pa of O2 can make it up; RPBE's is often many powers of ten above the others', and can give false etching), and the face keeps its structure. In a cycle, residues stay on top and block the face, and a solid that their chemical potentials favour is only noted. The precursor was also run by itself, on the steps that all its cycles on this face share, and once more with its metal's carbides, nitrides, oxides and phosphides free to grow and one atomic layer of the film within reach. Any carbon of its own can also become graphite, with no barrier, in a third such run, and in no other. In those three its own O, and its N except on a nitride, are crowded as its other fragments are. No other solid has a surface of its own, so the model can miss the growth of an oxide that ends a real window. The cycles ended sooner only where they repeated exactly, or were very slow to integrate. Any others are marked as still changing if their deposit varied by over 5% plus 0.005 atoms a nm² in the last 30, unless they swing. A swing's mean can depend on the time steps. The metal and each calculated compound of the film's two elements can grow, with no barrier to nucleation or to mixing, though a bare metal atom reaches a compound only through its pure solid, and one atomic layer of the earlier film can react in each cycle, or in the whole of a reactant's run by itself. Many windows rest on that depth. Bare foreign adatoms that are under 1e-20 a site name no solid, unless the face also holds islands of them, or bare carbon chains.", "crowding": "A fragment's binding weakens as in DFT's layers of it, or of one with the same two or more atoms other than H, and steeply beyond the densest, which a small cell can make too sharp for a large ligand. Any other, and NH3, is raised by the layer's spreading pressure times its van der Waals footprint, and if it's volatile by at most its binding. Any attraction in DFT's layers is left out, unless single atoms gather into islands. A gas with a calculated vapour pressure counts as volatile above 1e-4 Pa, a sharp switch that can itself start or stop the growth. Only this cycle's own layers lend their curves, so another cycle on this face may crowd the same fragment differently. A molecule that may lie on top of the layer takes almost no room, so one that evaporates slowly can pile up past a layer. A metal complex's saddle is raised as its reactants are, and any other by the mean of its two sides. There are no hydrogen bonds between unlike species, so NH3 and H2O are hindered too much. In 5678 of our rev-vdW-DF2 calculations of a fragment or a saddle in a layer of another, made after this rule was chosen, the mean rise was 0.52 eV, and 0.80 eV by this rule, whose mean error was 0.50 eV (77% of the rises' mean size). 40% of those layers were of O, CO, Cl or F, and 75% on pure metals. A full layer can jam, since a step's products need their whole size in it, which can give a false lack of growth. Growth can be very sensitive to those sizes: making one residue 7% smaller cut one cycle's a hundredfold, and giving fragments that differ only in H their own sizes, in place of one, moved some onsets by over 200 K, in several functionals alike. The model also assumes that H crowds only H, that bare metal atoms crowd only each other, that a co-reactant's own O, N, halogen, Si, B, Al or Zn species crowd only each other (but for O beside a halide or oxide precursor), and that all the rest crowd each other. In DFT's layers those groups do crowd each other. The assumption stands in for a real layer's defects and for reactions on top of it, so the groups' amounts can add up to more than a real face holds. One further run has a single group. Where a layer was calculated in two cells, and its lone fragment binds more strongly in the wider one than in the narrower, that gain is left out, as is any smaller repulsion."}, "checks_against_measurements": ["This model missed our pass mark against published processes (70% of each outcome right, and temperatures within 50 K, better than guessing their median and 75% in order). So did an earlier version, whose cases guided its changes. It ran at its own doses, on flat faces, and is fitted to no case, but wasn't built blind to any. Growth counted, self-limited or not, at any temperature that the paper tried, unless one foreign solid stayed favoured. The figures are rev-vdW-DF2's. Its new cases are too few for a pass. Of 6 processes that grew the metal, it grew it in 3, but all of those are just old cases with one more dose. In 6 that grew an oxide or a nitride, it grew no metal, but nothing else either. For 7 precursors, its temperatures of decomposition were a mean 219 K from the published ones (42% of the absolute temperature; +162 K with its sign), or 120 K (23%; +40 K) if their carbon can become graphite, against 85 K for guessing their median. Many of the published ones are only upper bounds, and one is disputed. On the old cases, which are no test of the changes, it grew the metal in 19 of the 24 that did (RPBE in 4, and rev-vdW-DF2 in 2 if every adsorbate crowds every other), and wrongly in 3 of the 11 that didn't. It was off by 78 K (16%; +58 K) in 18 lowest reported temperatures of growth, against 47 K for guessing, and by 267 K (50%; +255 K) in 8 of decomposition, or 126 K (24%; +37 K) with graphite, against 86 K. Temperatures outside 50 to 650 °C count as those ends, and without graphite 9 of the 15 precursors didn't decompose below 650 °C. Most of the processes that grew the metal burn the ligands of Ru, Rh or Ir, and none confirms the model's growth from a chloride, or of a silicide or an aluminide.", "Against the tabulated enthalpies of 26 whole reactions of 12 precursors (halides, carbonyls and RuO₄), for each molecule of precursor, the mean absolute error was 1.57 eV (47% of the mean size) in rev-vdW-DF2, 1.59 (47%) in r²SCAN+rVV10, 1.94 (57%) in optB88-vdW and 1.76 (52%) in RPBE. Every one was too far uphill in every method, so the methods' spread doesn't show this error. VASP repeated three of them in all but RPBE, and was a further 0.05 to 0.36 eV uphill (2% to 13% of the error). In rev-vdW-DF2, 93 differences between them of over 0.3 eV (5.1 on average) were 15% off, and 95% had the right sign. So rev-vdW-DF2 missed our pass mark (0.5 eV and 15%). For 3 that burn two precursors' ligands, the mean absolute error was 5.53 eV (8.9% of the mean size) in rev-vdW-DF2, 4.46 (7.1%) in r²SCAN+rVV10, 5.67 (9.1%) in optB88-vdW and 4.88 (7.8%) in RPBE. So rev-vdW-DF2 missed our pass mark (the same).", "Against 15 barriers of small molecules on Ru, Rh, Ir and NiAl, derived from measurements (three are those of functionals that match molecular beams, one of them RPBE), the mean absolute error was 0.41 eV (46% of the mean size) in rev-vdW-DF2, 0.50 (55%) in r²SCAN+rVV10, 0.35 (39%) in optB88-vdW and 0.16 (18%) in RPBE. On average rev-vdW-DF2 put the 7 from the gas 0.56 eV (77%) too low, the 5 splittings on the surface 0.29 eV (31%) too low and the 3 recombinations 0.28 eV (22%) too high. In rev-vdW-DF2, 29 differences between them of over 0.2 eV (0.87 on average) were 58% off, and 86% had the right sign. So rev-vdW-DF2 missed our pass mark (0.2 eV and 25%, with differences under 50% off and 85% right in sign). RPBE met it. Trends between faces are barely tested. No measured case had a halogen, a precursor or a large ligand, or was on Mo or a silicide.", "Against 9 binding energies of H, O and small molecules on Ru, Rh and Ir, derived from measurements, the mean absolute error was 0.33 eV (29% of the mean size) in rev-vdW-DF2, 0.49 (43%) in r²SCAN+rVV10, 0.33 (29%) in optB88-vdW and 0.29 (25%) in RPBE. In rev-vdW-DF2, all of them were too strong. RPBE's error is mostly that of NH₃ and two alkanes, which it binds too weakly or not at all. In rev-vdW-DF2, 7 differences between them of over 0.2 eV (0.61 on average) were 25% off, and 100% had the right sign. So rev-vdW-DF2 missed our pass mark (0.2 eV and 25%, with differences under 50% off and 85% right in sign). Trends between faces are barely tested. No measured case had a halogen, a precursor or a large ligand, or was on Mo or a compound."], "this_network": {"fragments": 79, "steps": {"with a saddle": 108, "with no saddle on their lowest proposed path": 4, "with an estimated top": 4}, "layers": 14}, "how_steps_are_given": "Each functional's list is the reaction energy and the barrier (electronic, in eV), and log10 of the rate constant per second at 200, 300 and 400 °C. All are for the bare face, and count from reactants that lie apart, so crowding changes them. A rate is the constant times each reactant's coverage, and a landing's is for one site at its dose's pressure. The bonds and the prefactor are rev-vdW-DF2's, and the prefactor goes with the electronic barrier at 300 °C. The lists of fastest steps rank only scissions, chosen transfers and desorption, and not additions or most other reverse steps, which may be faster.", "cycle": {"simulation": "rev-vdW-DF2's at 400 °C", "outcome": "the cycles deposit an excess of the co-reactant's metal, with solid Al2O3 favoured; the co-reactant by itself, from the clean face, goes on depositing its own metal", "route": "A closed route for one unit of film, which doesn't run at any useful rate. It's pieced together from the commonest steps in any of that simulation's cycles, with a preference for taking up a co-reactant and for ordinary by-products.", "net": {"reaction": "Ru(acac)3(g) + Al(CH3)3(g) + 1/2 H2(g) → RuAl(s) + Hacac(g) + 1/2 CH3CHCHC(CH3)O(g) + 3/2 CH3CCC(CH3)O(g) + 3/2 HCHO(g) + 3/2 CH4(g) + 1/2 H2O(g)", "electronic energy, and free energy at 200, 300 and 400 °C with each gas at 1 bar, in eV": {"rev-vdW-DF2": [2.37, -0.96, -1.61, -2.25], "r²SCAN+rVV10": [2.94, -0.39, -1.04, -1.68], "optB88-vdW": [2.74, -0.58, -1.23, -1.87], "RPBE": [1.14, -2.19, -2.84, -3.48]}, "by_other_methods": {"about": "Enthalpy at 298 K, partly from measurement. The gases and the solid's free atoms are in each method, in Gaussians, with rev-vdW-DF2's vibrations. The atoms condense by their elements' measured enthalpies of sublimation (CRC Handbook, 2000), and a compound forms from its elements in rev-vdW-DF2. It has no spin–orbit coupling, whose lowering of a heavy atom would put deposition further downhill. No rate or simulation uses it. Against the tabulated enthalpies of 12 reductions of gaseous halides and oxides by H₂, the mean absolute error was 0.46 eV (20% of the mean size) in ωB97M-V, 0.55 (23%) in ωB97M(2) and 0.35 (15%) in CCSD(T). So ωB97M-V missed our pass mark (0.5 eV and 15%). On the 26 reactions by which the slabs' methods were checked, the mean absolute error was 0.72 eV (21% of the mean size) in ωB97M-V, 0.85 (25%) in ωB97M(2) and 0.32 (9.4%) in CCSD(T). On the 3 that burn ligands, the mean absolute error was 1.68 eV (2.7% of the mean size) in ωB97M-V, 1.68 (2.7%) in ωB97M(2) and 0.32 (2.1%) in CCSD(T) (on the 1 that gave a value). No scored case had Rh or Ir.", "enthalpy_at_25_°C_eV": {"ωB97M(2)": 2.22}}}, "doses": [{"dose": "Ru(acac)3", "sum": "Al(s) + Ru(acac)3(g) → RuAl(s) + Hacac(g) + 1/2 CH3CHCHC(CH3)O(g) + 3/2 CH3CCC(CH3)O(g) + 2 O*", "steps": [{"step": "Ru(acac)3(g) → Ru(acac)3*", "rev-vdW-DF2": [0.0, 3.6, 3.6, 3.5], "r²SCAN+rVV10": [-3.42, 0.0, 3.6, 3.6, 3.5], "optB88-vdW": [-3.85, 0.0, 3.6, 3.6, 3.5], "RPBE": [-0.87, 0.0, 3.6, 2.3, 1.3]}, {"step": "Al(s) → Al*", "reaction_energy_eV": {"rev-vdW-DF2": 0.77, "r²SCAN+rVV10": 1.05, "optB88-vdW": 0.68, "RPBE": 0.73}}, {"step": "Ru(acac)3* + H* → Ru(acac)2* + Hacac*", "note": "Its top isn't a converged saddle, but is held where a learned potential's was.", "rev-vdW-DF2": [10.4, 10.7, 10.9], "r²SCAN+rVV10": [-4.24, 0.0, 12.7, 12.6, 12.6], "optB88-vdW": [-4.16, 0.27, 9.3, 9.8, 10.2], "RPBE": [-3.81, 0.23, 9.8, 10.2, 10.5], "log10_prefactor": 12.2}, {"step": "Ru(acac)2* → Ru(acac)* + acac*", "rev-vdW-DF2": [0.44, 0.88, 4.1, 5.7, 6.9], "r²SCAN+rVV10": [0.81, 0.9, 3.8, 5.5, 6.7], "optB88-vdW": [0.41, 0.88, 4.1, 5.7, 6.9], "RPBE": [0.11, 0.66, 6.4, 7.7, 8.5], "bonds_at_the_saddle": "Ru–C 3.15 Å", "log10_prefactor": 13.4}, {"step": "Ru(acac)* → Ru* + acac*", "note": "Its lowest proposed path only rose, with no saddle, so the barrier is a lower bound for that path.", "rev-vdW-DF2": [8.6, 9.3, 9.8], "r²SCAN+rVV10": [0.61, 0.61, 5.8, 6.9, 7.8], "optB88-vdW": [0.27, 0.27, 9.4, 10.0, 10.4], "RPBE": [0.25, 0.25, 9.6, 10.2, 10.5], "log10_prefactor": 12.3}, {"step": "Hacac* → Hacac(g)", "rev-vdW-DF2": [2.61, 2.61, -7.7, -3.0, 0.3], "r²SCAN+rVV10": [2.64, 2.64, -8.0, -3.2, 0.1], "optB88-vdW": [2.78, 2.78, -9.5, -4.4, -0.9], "RPBE": [1.34, 1.34, 5.9, 8.3, 9.9], "log10_prefactor": 20.0}, {"step": "acac* → CH3C(O)CC(CH3)O* + H*", "times": "3/2", "rev-vdW-DF2": [-0.01, 0.95, 5.5, 7.1, 8.2], "r²SCAN+rVV10": [0.02, 0.82, 6.9, 8.2, 9.2], "optB88-vdW": [-0.07, 1.06, 4.3, 6.1, 7.4], "RPBE": [-0.3, 0.83, 6.8, 8.2, 9.1], "bonds_at_the_saddle": "C–H 1.41 Å", "log10_prefactor": 15.4}, {"step": "acac* → CH3CCHC(CH3)O* + O*", "times": "1/2", "rev-vdW-DF2": [-0.13, 0.65, 6.7, 7.9, 8.7], "r²SCAN+rVV10": [0.04, 0.67, 6.5, 7.7, 8.6], "optB88-vdW": [-0.24, 0.58, 7.5, 8.5, 9.3], "RPBE": [-0.19, 0.64, 6.8, 8.0, 8.8], "bonds_at_the_saddle": "C–O 1.93 Å", "log10_prefactor": 13.7}, {"step": "CH3C(O)CC(CH3)O* → CH3CCC(CH3)O* + O*", "times": "3/2", "rev-vdW-DF2": [0.4, 1.08, 1.5, 3.4, 4.8], "r²SCAN+rVV10": [0.63, 1.21, 0.1, 2.3, 3.8], "optB88-vdW": [0.28, 1.02, 2.2, 4.0, 5.2], "RPBE": [0.49, 1.41, -2.0, 0.5, 2.3], "bonds_at_the_saddle": "C–O 1.98 Å", "log10_prefactor": 13.0}, {"step": "CH3CCHC(CH3)O* + H* → CH3CHCHC(CH3)O*", "times": "1/2", "rev-vdW-DF2": [-0.92, 0.45, 8.6, 9.5, 10.1], "r²SCAN+rVV10": [-1.19, 0.26, 10.6, 11.1, 11.5], "optB88-vdW": [-0.85, 0.48, 8.2, 9.2, 9.8], "RPBE": [-0.91, 0.32, 10.0, 10.6, 11.0], "bonds_at_the_saddle": "C–H 1.83 Å", "log10_prefactor": 13.4}, {"step": "CH3CHCHC(CH3)O* → CH3CHCHC(CH3)O(g)", "times": "1/2", "rev-vdW-DF2": [2.71, 2.71, -9.4, -4.5, -1.0], "r²SCAN+rVV10": [2.69, 2.69, -9.2, -4.3, -0.9], "optB88-vdW": [2.83, 2.83, -10.6, -5.5, -1.9], "RPBE": [1.6, 1.6, 2.4, 5.3, 7.3], "log10_prefactor": 19.4}, {"step": "CH3CCC(CH3)O* → CH3CCC(CH3)O(g)", "times": "3/2", "rev-vdW-DF2": [2.94, 2.94, -11.6, -6.2, -2.5], "r²SCAN+rVV10": [2.92, 2.92, -11.3, -6.0, -2.3], "optB88-vdW": [3.07, 3.07, -12.9, -7.3, -3.4], "RPBE": [1.91, 1.91, -0.6, 2.9, 5.2], "log10_prefactor": 19.6}, {"step": "Ru* → Ru(s)", "reaction_energy_eV": {"rev-vdW-DF2": -1.54, "r²SCAN+rVV10": -1.83, "optB88-vdW": -1.37, "RPBE": -1.11}}, {"step": "Ru(s) + Al* → RuAl(s)", "reaction_energy_eV": {"rev-vdW-DF2": -2.03, "r²SCAN+rVV10": -2.45, "RPBE": -2.0}}]}, {"dose": "Al(CH3)3", "sum": "Al(CH3)3(g) + 3/2 O* → Al(s) + 3/2 HCHO(g) + 3/2 CH4(g)", "steps": [{"step": "Al(CH3)3(g) → Al(CH3)3*", "rev-vdW-DF2": [-1.49, 0.0, 5.0, 4.9, 4.9], "r²SCAN+rVV10": [-1.71, 0.0, 5.0, 4.9, 4.9], "optB88-vdW": [-1.47, 0.0, 5.0, 4.9, 4.9], "RPBE": [-0.55, 0.0, 4.2, 3.4, 2.9]}, {"step": "Al(CH3)3* → Al(CH3)2* + CH3*", "rev-vdW-DF2": [0.43, 0.95, 3.7, 5.4, 6.6], "r²SCAN+rVV10": [0.63, 1.13, 1.8, 3.8, 5.3], "optB88-vdW": [0.37, 0.91, 4.1, 5.8, 6.9], "RPBE": [0.24, 0.85, 4.7, 6.3, 7.3], "bonds_at_the_saddle": "Al–C 3.68 Å", "log10_prefactor": 13.7}, {"step": "Al(CH3)2* → Al(CH3)* + CH3*", "rev-vdW-DF2": [0.34, 0.6, 6.4, 7.4, 8.2], "r²SCAN+rVV10": [0.66, 0.93, 2.8, 4.5, 5.7], "optB88-vdW": [0.33, 0.55, 6.9, 7.9, 8.6], "RPBE": [0.27, 0.68, 5.5, 6.7, 7.6], "bonds_at_the_saddle": "Al–C 3.56 Å", "log10_prefactor": 12.7}, {"step": "Al(CH3)* → Al* + CH3*", "rev-vdW-DF2": [-0.21, 0.18, 10.7, 11.0, 11.3], "r²SCAN+rVV10": [-0.04, 0.4, 8.4, 9.1, 9.6], "optB88-vdW": [-0.28, 0.11, 11.5, 11.7, 11.8], "RPBE": [-0.32, 0.21, 10.4, 10.8, 11.1], "bonds_at_the_saddle": "Al–C 2.97 Å", "log10_prefactor": 12.7}, {"step": "CH3* → CH2* + H*", "times": "3/2", "rev-vdW-DF2": [0.78, 1.94, -7.1, -3.8, -1.4], "r²SCAN+rVV10": [1.02, 2.0, -7.7, -4.3, -1.8], "optB88-vdW": [0.7, 2.04, -8.2, -4.7, -2.2], "RPBE": [0.83, 2.09, -8.7, -5.1, -2.5], "bonds_at_the_saddle": "C–H 1.45 Å", "log10_prefactor": 13.3}, {"step": "CH2* + O* → HCHO*", "times": "3/2", "rev-vdW-DF2": [0.47, 1.33, -1.0, 1.4, 3.2], "r²SCAN+rVV10": [0.38, 1.32, -0.9, 1.6, 3.3], "optB88-vdW": [0.58, 1.37, -1.5, 1.1, 2.9], "RPBE": [0.44, 1.41, -1.8, 0.8, 2.6], "bonds_at_the_saddle": "C–O 2.31 Å", "log10_prefactor": 13.1}, {"step": "HCHO* → HCHO(g)", "times": "3/2", "rev-vdW-DF2": [1.89, 1.89, -2.6, 0.7, 3.1], "r²SCAN+rVV10": [1.84, 1.84, -2.1, 1.2, 3.5], "optB88-vdW": [2.01, 2.01, -3.8, -0.3, 2.2], "RPBE": [1.42, 1.42, 2.4, 4.9, 6.6], "log10_prefactor": 17.4}, {"step": "CH3* + H* → CH4*", "times": "3/2", "rev-vdW-DF2": [-0.03, 1.46, -2.7, -0.1, 1.9], "r²SCAN+rVV10": [-0.25, 1.28, -0.8, 1.5, 3.2], "optB88-vdW": [0.07, 1.63, -4.5, -1.5, 0.6], "RPBE": [-0.14, 1.6, -4.2, -1.3, 0.8], "bonds_at_the_saddle": "C–H 1.52 Å", "log10_prefactor": 12.8}, {"step": "CH4* → CH4(g)", "times": "3/2", "rev-vdW-DF2": [0.12, 0.12, 11.4, 11.5, 11.4], "r²SCAN+rVV10": [0.13, 0.13, 11.3, 11.4, 11.4], "optB88-vdW": [0.15, 0.15, 11.1, 11.2, 11.2], "RPBE": [-0.04, 0.0, 13.0, 12.8, 12.6], "log10_prefactor": 12.5}, {"step": "Al* → Al(s)", "reaction_energy_eV": {"rev-vdW-DF2": -0.77, "r²SCAN+rVV10": -1.05, "optB88-vdW": -0.68, "RPBE": -0.73}}]}, {"dose": "H2", "sum": "1/2 H2(g) + 1/2 O* → 1/2 H2O(g)", "steps": [{"step": "H2(g) → H2*", "times": "1/2", "rev-vdW-DF2": [-0.05, 0.0, 5.8, 5.7, 5.7], "r²SCAN+rVV10": [-0.04, 0.0, 5.8, 5.7, 5.7], "optB88-vdW": [-0.06, 0.0, 5.8, 5.7, 5.7], "RPBE": [0.01, 0.01, 5.8, 5.7, 5.7]}, {"step": "H2* → 2 H*", "times": "1/2", "rev-vdW-DF2": [-0.34, 0.86, 1.5, 2.9, 3.9], "r²SCAN+rVV10": [-0.15, 0.84, 1.6, 3.0, 4.0], "optB88-vdW": [-0.44, 0.91, 0.9, 2.4, 3.4], "RPBE": [-0.33, 0.98, 0.2, 1.8, 3.0], "bonds_at_the_saddle": "H–H 1.11 Å", "log10_prefactor": 10.4}, {"step": "H* + O* → OH*", "rev-vdW-DF2": [-0.07, 0.89, 3.7, 5.3, 6.4], "r²SCAN+rVV10": [-0.29, 0.73, 5.3, 6.6, 7.5], "optB88-vdW": [0.07, 1.06, 1.8, 3.7, 5.1], "RPBE": [-0.08, 0.95, 2.9, 4.7, 5.9], "bonds_at_the_saddle": "O–H 1.38 Å", "log10_prefactor": 13.0}, {"step": "2 OH* → H2O* + O*", "times": "1/2", "note": "Its lowest proposed path had no saddle. Any further barrier is the height of a pose on that path over the lowest one.", "rev-vdW-DF2": [1.03, 1.03, 2.8, 4.8, 6.2], "r²SCAN+rVV10": [1.04, 1.04, 2.7, 4.7, 6.2], "optB88-vdW": [1.05, 1.05, 2.6, 4.7, 6.1], "RPBE": [1.01, 1.02, 2.9, 4.9, 6.2], "log10_prefactor": 13.9}, {"step": "H2O* → H2O(g)", "times": "1/2", "rev-vdW-DF2": [0.6, 0.6, 9.6, 10.5, 11.1], "r²SCAN+rVV10": [0.69, 0.69, 8.6, 9.7, 10.4], "optB88-vdW": [0.6, 0.6, 9.6, 10.5, 11.1], "RPBE": [0.29, 0.29, 12.9, 13.1, 13.1], "log10_prefactor": 15.8}]}]}, "competing_reactions": {"fastest_steps_of_each_reactant_and_ligand": {"Ru(acac)3*": [{"step": "Ru(acac)3* + H* → Ru(acac)2* + Hacac*", "values": "as above"}, {"step": "Ru(acac)3* → Ru(acac)2* + acac*", "note": "Its top isn't a converged saddle, but is held where a learned potential's was.", "rev-vdW-DF2": [7.8, 8.8, 9.4], "r²SCAN+rVV10": [-4.04, 0.48, 8.4, 9.3, 9.9], "optB88-vdW": [-4.34, 0.52, 7.9, 8.9, 9.6], "RPBE": [-3.95, 0.76, 5.4, 6.8, 7.7], "log10_prefactor": 13.5}, {"step": "Ru(acac)3* → Ru(CH3C(O)CC(CH3)O)(acac)2* + H*", "rev-vdW-DF2": [-7.6, -4.4, -2.1], "r²SCAN+rVV10": [-2.31, 2.32, -11.2, -7.4, -4.6], "optB88-vdW": [-2.63, 2.04, -8.2, -4.9, -2.5], "RPBE": [-1.74, 3.02, -18.7, -13.5, -9.9], "bonds_at_the_saddle": "C–H 1.47 Å", "log10_prefactor": 13.1}, {"step": "Ru(acac)3* → Ru(acac)3(g)", "rev-vdW-DF2": [-15.2, -8.7, -4.2], "r²SCAN+rVV10": [3.42, 3.42, -14.5, -8.2, -3.8], "optB88-vdW": [3.85, 3.85, -19.1, -12.0, -7.0], "RPBE": [0.87, 0.87, 12.7, 13.1, 13.1], "log10_prefactor": 21.9}], "Al(CH3)3*": [{"step": "Al(CH3)3* → Al(CH3)3(g)", "rev-vdW-DF2": [1.49, 1.49, 3.7, 6.3, 8.1], "r²SCAN+rVV10": [1.71, 1.71, 1.4, 4.4, 6.5], "optB88-vdW": [1.47, 1.47, 3.9, 6.5, 8.2], "RPBE": [0.55, 0.55, 13.0, 13.1, 13.1], "log10_prefactor": 19.4}, {"step": "Al(CH3)3* → Al(CH3)2* + CH3*", "values": "as above"}], "H2*": [{"step": "H2* → H2(g)", "rev-vdW-DF2": [0.05, 0.05, 11.7, 11.7, 11.6], "r²SCAN+rVV10": [0.04, 0.04, 11.8, 11.7, 11.6], "optB88-vdW": [0.06, 0.06, 11.6, 11.6, 11.5], "RPBE": [-0.01, 0.0, 12.3, 12.1, 12.0], "log10_prefactor": 12.1}, {"step": "H2* → 2 H*", "values": "as above"}], "acac*": [{"step": "acac* → CH3C(CH)O* + CH3CO*", "rev-vdW-DF2": [0.44, 0.46, 8.3, 9.1, 9.7], "r²SCAN+rVV10": [0.48, 0.48, 8.4, 9.2, 9.8], "optB88-vdW": [0.36, 0.41, 8.8, 9.6, 10.1], "RPBE": [0.0, 0.36, 9.4, 10.0, 10.5], "bonds_at_the_saddle": "C–C 2.15 Å", "log10_prefactor": 13.2}, {"step": "acac* → CH3CCHC(CH3)O* + O*", "values": "as above"}, {"step": "acac* → CH3C(O)CC(CH3)O* + H*", "values": "as above"}], "CH3*": [{"step": "CH3* → CH2* + H*", "values": "as above"}, {"step": "CH3* → CH3(g)", "rev-vdW-DF2": [2.35, 2.35, -8.4, -4.3, -1.4], "r²SCAN+rVV10": [2.12, 2.12, -5.9, -2.2, 0.3], "optB88-vdW": [2.38, 2.38, -8.7, -4.5, -1.6], "RPBE": [2.03, 2.03, -5.0, -1.5, 1.0], "log10_prefactor": 16.4}]}, "the_precursor_alone": {"about": "One dose and purge of the precursor on the clean face at 400 °C, in rev-vdW-DF2's simulation.", "gases_given_off_less_taken_up_per_nm2": {"CH3CCH(g)": 4.9, "Ru(acac)3(g)": -3.5, "CH3CHCHC(CH3)O(g)": 3.2, "C2H2(g)": 3.1, "CH3CHO(g)": 2.5, "CH2CCHCCH(g)": 1.2, "CO(g)": 0.73}, "left_on_each_nm2": {"O*": 14}, "one_of_its_routes": "Ru(acac)3(g) → Ru(s) + 9/4 CH3CHCHC(CH3)O(g) + 3/4 CH2CCHCCH(g) + 15/4 O*", "steps": [{"step": "Ru(acac)3(g) → Ru(acac)3*", "values": "as above"}, {"step": "Ru(acac)3* → Ru(acac)2* + acac*", "values": "as above"}, {"step": "Ru(acac)2* → Ru(acac)* + acac*", "values": "as above"}, {"step": "Ru(acac)* → Ru* + acac*", "values": "as above"}, {"step": "acac* → CH3CCHC(CH3)O* + O*", "times": "3", "values": "as above"}, {"step": "CH3CCHC(CH3)O* → CH3CCHCCH3* + O*", "times": "3/4", "rev-vdW-DF2": [-0.39, 0.55, 7.7, 8.6, 9.3], "r²SCAN+rVV10": [-0.28, 0.55, 7.6, 8.6, 9.3], "optB88-vdW": [-0.52, 0.43, 8.9, 9.7, 10.2], "RPBE": [-0.37, 0.61, 7.0, 8.1, 8.9], "bonds_at_the_saddle": "C–O 2.10 Å", "log10_prefactor": 13.5}, {"step": "CH3CCHCCH3* → CH3CCHCCH2* + H*", "times": "3/4", "rev-vdW-DF2": [0.37, 1.24, 0.5, 2.5, 4.0], "r²SCAN+rVV10": [0.51, 1.39, -1.1, 1.2, 2.9], "optB88-vdW": [0.26, 1.24, 0.5, 2.6, 4.0], "RPBE": [0.18, 1.27, 0.2, 2.3, 3.8], "bonds_at_the_saddle": "C–H 1.81 Å", "log10_prefactor": 13.4}, {"step": "CH3CCHCCH2* → CH2CCHCCH2* + H*", "times": "3/4", "rev-vdW-DF2": [0.61, 1.36, -0.8, 1.4, 3.0], "r²SCAN+rVV10": [0.82, 1.55, -2.8, -0.3, 1.6], "optB88-vdW": [0.56, 1.38, -1.0, 1.3, 2.9], "RPBE": [0.72, 1.59, -3.2, -0.6, 1.3], "bonds_at_the_saddle": "C–H 1.79 Å", "log10_prefactor": 13.4}, {"step": "CH2CCHCCH2* → CH2CCHCCH* + H*", "times": "3/4", "rev-vdW-DF2": [0.21, 0.95, 3.6, 5.1, 6.1], "r²SCAN+rVV10": [0.09, 0.82, 5.0, 6.2, 7.1], "optB88-vdW": [0.42, 1.16, 1.4, 3.3, 4.6], "RPBE": [0.59, 1.4, -1.2, 1.1, 2.8], "bonds_at_the_saddle": "C–H 1.77 Å", "log10_prefactor": 13.4}, {"step": "CH3CCHC(CH3)O* + H* → CH3CHCHC(CH3)O*", "times": "9/4", "values": "as above"}, {"step": "CH3CHCHC(CH3)O* → CH3CHCHC(CH3)O(g)", "times": "9/4", "values": "as above"}, {"step": "CH2CCHCCH* → CH2CCHCCH(g)", "times": "3/4", "rev-vdW-DF2": [3.07, 3.07, -12.3, -6.6, -2.7], "r²SCAN+rVV10": [3.26, 3.26, -14.3, -8.3, -4.1], "optB88-vdW": [2.9, 2.9, -10.5, -5.1, -1.4], "RPBE": [1.78, 1.78, 1.5, 4.7, 7.0], "log10_prefactor": 20.4}, {"step": "Ru* → Ru(s)", "values": "as above"}]}, "by_thermodynamics": {"about": "Each reactant's most favourable overall reaction by itself or with the film, whatever its rate, among the calculated solids and this network's gases, by rev-vdW-DF2's free energy at 300 °C.", "Ru(acac)3": {"reaction": "4 RuAl(s) + Ru(acac)3(g) → 2 Al2O3(s) + 5 Ru(s) + 39/4 C(s) + 21/4 CH4(g)", "electronic energy, and free energy at 200, 300 and 400 °C with each gas at 1 bar, in eV": {"rev-vdW-DF2": [-19.97, -21.89, -22.2, -22.49], "r²SCAN+rVV10": [-20.81, -22.72, -23.04, -23.33], "optB88-vdW": [-20.87, -22.78, -23.1, -23.39], "RPBE": [-15.9, -17.81, -18.13, -18.42]}, "agreement": "The functionals agree on the sign at 300 °C, where they differ by up to 4.97 eV, or 23% of its mean size."}, "Al(CH3)3": {"reaction": "2 RuAl(s) + Al(CH3)3(g) → Ru2Al3(s) + 3/4 C(s) + 9/4 CH4(g)", "electronic energy, and free energy at 200, 300 and 400 °C with each gas at 1 bar, in eV": {"rev-vdW-DF2": [-2.11, -2.4, -2.47, -2.52], "r²SCAN+rVV10": [-2.29, -2.58, -2.64, -2.7], "optB88-vdW": [-1.95, -2.24, -2.3, -2.36], "RPBE": [-2.27, -2.34, -2.4]}}, "H2": "none"}, "decomposition_in_the_gas": {"method": "Single points in Gaussian bases in our DFT code, on PBE0-D3(BJ) structures, for the single steps that a search with the learned potential OrbMol-v2 found likeliest. Saddles have transition-state theory's rates, and bonds that break without one a ceiling, from rejoining at every collision. The rates are for 10 Pa of the vapour in 100 Pa of N2, and are forward ones alone, so less is lost where the products rejoin. Surfaces, chains and routes of several steps aren't counted, and can be far faster. Against 5 measured rates of silanes' and aluminium alkyls' eliminations at high pressure, the rates were off by a mean factor of 18.1 in ωB97M-V, 19.8 in PBE0-D3(BJ) and 86.0 in r²SCAN-D4. As free-energy barriers, in ωB97M-V, 8 differences between them of over 0.2 eV (0.68 on average) were 29% off, and 100% had the right sign. So ωB97M-V missed our pass mark (tenfold, with differences under 50% off and 85% right in sign). No transition metal's rate was checked, nor the slowing at low pressure. These rates aren't in the simulation.", "Ru(acac)3": {"fastest_at_400_°C": "Ru(acac)3 → Ru(CH3C(O)CHCO)(acac)2 + CH3", "log10 of a ceiling on the calculated channels' forward rate per second at 200, 300 and 400 °C": {"ωB97M-V": [-11.2, -6.0, -2.2], "PBE0-D3(BJ)": [-10.8, -5.5, -1.7], "r²SCAN-D4": [-7.6, -3.1, 0.1], "ωB97M(2)": [-9.3, -4.5, -1.1]}}, "Al(CH3)3": {"fastest_at_400_°C": "Al(CH3)3 → Al(CH3)2 + CH3", "log10 of a ceiling on the calculated channels' forward rate per second at 200, 300 and 400 °C": {"ωB97M-V": [-21.6, -14.8, -9.9], "PBE0-D3(BJ)": [-18.9, -12.6, -8.1], "r²SCAN-D4": [-17.6, -11.4, -7.1], "ωB97M(2)": [-21.1, -14.3, -9.6], "CCSD(T)": [-20.3, -13.7, -9.0]}}, "H2": {"fastest_at_400_°C": "H2 → 2 H", "log10 of a ceiling on the calculated channels' forward rate per second at 200, 300 and 400 °C": {"ωB97M-V": [-39.8, -31.6, -25.8], "PBE0-D3(BJ)": [-38.0, -30.1, -24.5], "r²SCAN-D4": [-39.4, -31.3, -25.6], "ωB97M(2)": [-39.8, -31.6, -25.8], "CCSD(T)": [-40.2, -31.9, -26.1]}}}}, "simulated_growth": {"about": "Simulated every 25 °C. Growth is the metal's atoms a nm² in the last cycle, and counts from 0.15. It's unlimited, as in chemical vapour deposition, if it's over 30 or if a dose of the precursor by itself still deposits over a quarter as much after 200 to 1,900 s of it, on the shared steps, which lack any traps or routes that this cycle's add. That deposit may then still be changing, by tenfold or more. What one reactant deposits otherwise is named at about that share, and etching is a net loss of the metal. Such rates assume an endless supply of gas. Self-limited growth needn't be saturated, since the cycle may clear the residues that stop a reactant by itself. A window is where growth is self-limited, the metal's share of the deposit is within 9 at.% of the film's, the precursor doesn't go on depositing with its residues, and no foreign solid is named. One is named only if it's favoured at the end of every dose (in unlimited growth, of the precursor's), among the elements and the incomplete set of compounds, nearly all binary, that were calculated. The face also has to hold over one atom a nm² of each of its foreign elements, even if only in whole ligands, so a solid may be favoured within a window too. Of several, the one that gains most for each of its atoms is named, though another may be more stable. All four functionals put every checked deposition from a halide, a carbonyl or RuO4 too far uphill, by about half of its enthalpy's mean size, so a lack of growth, or etching, may be false even where they agree.", "doubt": "The precursor's carbon has no sink in the model's main runs, so any that stays shuts the face, and limits the growth by assumption. A lack of deposition by the precursor alone, or a window's upper end, is therefore no sign that it's stable. In the other limit, if its carbon can also become graphite with no barrier, which may be too easy, the precursor alone still stops up to 650 °C in rev-vdW-DF2. Other residues, or fragments that don't reach bare C, can still shut the face, so that is no sign of stability either. Near or below the simulated amounts of O*, DFT's layers rebuild the face or react, so their saturation is unsure, and a real face may go on reacting.", "rev-vdW-DF2": {"°C": [100, 150, 200, 250, 300, 350, 400], "Ru in a cycle": [0, 0, 0, 0.018, 0, 0.014, 0.036], "Al in a cycle": [0, 0, 0, 0.045, 0.36, 3.6], "Ru from the precursor alone, with no sink for its carbon": [0, 0.019, 0, 0.011, 0, 0, 0], "Ru from the precursor alone, if its residues can form solids, and its carbon graphite, with no barrier": [0, 0.019, 0, 0.021, 0, 0, 0], "atoms from Al(CH3)3 alone, in one dose after a long exposure of the clean face": [0, 0, 0.0089, 0, 0.02, 0.23, 2.5], "still_changing_in_the_last_cycle": "250 °C", "earlier_cycles_that_did_grow_where_the_last_doesn't,_if_ten_or_more": {"300 °C": 11}, "C left in broken ligands by its first dose": [9.8, 0], "at_350_°C_where_the_cycles_give_no_growth": {"most_limiting_step": "2 OH* → H2O* + O*, in the dose and purge of H2. Its barrier on the bare face is 1.03 eV. Made ten times faster both ways, it raises the growth a few cycles later from 0.014 to 0.022, the most of 32 tried that pile up no residue. Over the last 20 of 200 more cycles the mean growth is 0.045 with that haste, and 0.014 without."}}, "r²SCAN+rVV10": {"°C": [100, 150, 200, 250, 300, 350, 400], "Ru in a cycle": [0, 0, 0, 0, 0.0063, 0.026, 0.11], "Al in a cycle": [0, 0, 0, 0.073, 8.5], "Ru from the precursor alone, with no sink for its carbon": [0, 0, 0.011, 0.0061, 0, 0], "Ru from the precursor alone, if its residues can form solids, and its carbon graphite, with no barrier": [0, 0, 0.011, 0.019, 0.0059, 0, 0], "atoms from Al(CH3)3 alone, in one dose after a long exposure of the clean face": [0, 0, 0.0057, 0.021, 0.78, 8.6, 67], "still_changing_in_the_last_cycle": "250 to 275 °C", "at_300_°C_where_the_cycles_give_no_growth": {"most_limiting_step": "H2O* → H2O(g), in the dose and purge of H2. Its barrier on the bare face is 0.69 eV. Made ten times faster both ways, it raises the growth a few cycles later from 0.0063 to 0.018, the most of 38 tried that pile up no residue. Over the last 20 of 200 more cycles the mean growth is 0.018 with that haste, and 0.0063 without."}}, "optB88-vdW": {"°C": [100, 150, 200, 250, 300, 350, 400], "Ru in a cycle": [0, 0.0078, 0, 0, 0, 0, 0], "Al in a cycle": [0, 0, 0], "Ru from the precursor alone, with no sink for its carbon": [0, 0.0053, 0.0088, 0, 0, 0, 0], "Ru from the precursor alone, if its residues can form solids, and its carbon graphite, with no barrier": [0, 0.0053, 0.0088, 0, 0, 0, 0], "atoms from Al(CH3)3 alone, in one dose after a long exposure of the clean face": [0, 0, 0.0087, 0, 0.0081, 0.25, 2.6], "still_changing_in_the_last_cycle": "200 and 250 °C", "C left in broken ligands by its first dose": [5.3, 11, 0.0096, 0], "at_375_°C_where_the_cycles_give_no_growth": {"left_on_each_nm2": {"Al*": 9.3}, "most_limiting_step": "2 OH* → H2O* + O*, in the dose and purge of H2. Its barrier on the bare face is 1.05 eV. Made ten times faster both ways, it raises the growth a few cycles later from 0.00022 to 0.0018, the most of 31 tried that pile up no residue. Over the last 20 of 200 more cycles the mean growth is 0.0018 with that haste, and 0.00022 without."}}, "RPBE": {"°C": [100, 150, 200, 250, 300, 350, 400], "Ru in a cycle": [0, 0, 0, 0, 0, 0, 0], "Al in a cycle": [0, 0, 0, 0.025, 0.054, 0.09, 0.12], "Ru from the precursor alone, with no sink for its carbon": [0, 0, 0, 0, 0, 0, 0], "Ru from the precursor alone, if its residues can form solids, and its carbon graphite, with no barrier": [0, 0, 0, 0, 0, 0, 0], "atoms from Al(CH3)3 alone, in one dose after a long exposure of the clean face": [0, 0, 0, 0.021, 0.059, 0.11], "still_changing_in_the_last_cycle": "325 to 475 °C", "C left in broken ligands by its first dose": [0, 0], "at_400_°C_where_the_cycles_give_no_growth": {"most_limiting_step": "The face is still slowly filling with O, of which the doses remove less than they bring."}}}, "one_simulated_cycle": {"about": "Cycle 100 of rev-vdW-DF2's simulation at 400 °C, on each nm². Only the largest amounts are given.", "doses": [{"dose": "Ru(acac)3", "gases_given_off_less_taken_up": {"CH3CCH(g)": 0.1, "C2H2(g)": 0.074, "Ru(acac)3(g)": -0.036, "CH3CHO(g)": 0.028, "H2(g)": 0.022, "CH3CCC(CH3)O(g)": 0.0051}, "left_after_its_purge": {"O*": 17, "Al*": 8.5}, "change_in_solids": {"Al(s)": -0.16, "RuAl6(s)": 0.021}}, {"dose": "Al(CH3)3", "gases_given_off_less_taken_up": {"CH3(g)": 11, "Al(CH3)3(g)": -3.6, "AlH(CH3)2(g)": 0.0056}, "left_after_its_purge": {"O*": 17, "Al*": 8.5}, "change_in_solids": {"Al(s)": 3.6}}, {"dose": "H2", "gases_given_off_less_taken_up": {"H2(g)": -0.18, "H2O(g)": 0.18}, "left_after_its_purge": {"O*": 17, "Al*": 8.5}, "change_in_solids": {}}]}, "simulated_window_up_to_400_°C": {"rev-vdW-DF2": "none", "r²SCAN+rVV10": "none", "optB88-vdW": "none", "RPBE": "none", "agreement": "No functional has one.", "rev-vdW-DF2, if every adsorbate crowds every other": "none"}}